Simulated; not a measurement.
{"material": "amorphous Si₄₂Al₂₃Zr₂₃B₁₂ oxynitride with 44% N", "nominal_atomic_percent": {"Al": 9.22, "B": 4.81, "N": 26.37, "O": 33.56, "Si": 16.83, "Zr": 9.22}, "how_its_cells_were_made": "The learned potential PET-MAD-S 1.6 cooled 6 melts of about 100 atoms (starting temperature 4000 to 4400 K) at 110 to 120 K/ps, with its pressure corrected to DFT's, to 45% of their starting temperature, and then to 300 K in a few ps. VASP, in r²SCAN+rVV10 without spin, then relaxed each glass's atoms and volume at 0 K. Springs kept the hot anions from pairing. So fast a quench leaves more disorder than a real glass has, and the composition may really crystallise or unmix.", "caution": "Some of these results are doubtful; see the notes after them.", "cell": "Number 6 of 6. One cell's values scatter about the glass's.", "atoms_in_the_cell": {"Al": 9, "B": 5, "N": 26, "O": 34, "Si": 17, "Zr": 9}, "structure": {"method": "A learned potential's quench, last relaxed in r²SCAN+rVV10 by our DFT code.", "cubic_cell_side_angstrom": 10.572, "positions_angstrom": {"Al": [[2.81, 7.35, 6.44], [7.46, 0.67, 4.46], [8.91, 9.34, 6.59], [2.7, 5.14, 8.93], [0.35, 3.7, 3.36], [7.7, 8.12, 4.14], [1.72, 4.45, 1.18], [0.3, 8.02, 8.13], [7.37, 1.96, 1.16]], "B": [[7.81, 0.94, 7.21], [0.42, 10.06, 4.72], [8.95, 5.97, 3.25], [6.59, 7.22, 5.92], [4.65, 1.61, 5.08]], "N": [[7.0, 3.64, 1.85], [8.5, 4.25, 6.59], [0.87, 2.81, 4.89], [3.47, 5.84, 7.15], [2.83, 3.49, 7.83], [1.58, 6.73, 5.14], [7.37, 8.46, 6.1], [2.0, 8.66, 7.62], [9.96, 6.97, 6.91], [1.5, 0.13, 5.45], [6.1, 7.19, 4.55], [6.48, 4.51, 4.52], [9.11, 3.18, 0.1], [3.54, 2.32, 5.47], [7.89, 9.77, 3.45], [5.81, 3.76, 7.43], [5.66, 0.77, 4.94], [1.46, 5.05, 2.98], [6.5, 0.45, 7.65], [0.79, 2.67, 1.77], [6.33, 6.13, 6.85], [8.92, 0.98, 1.55], [8.52, 0.51, 6.0], [8.55, 1.86, 7.98], [9.26, 6.92, 4.21], [3.81, 0.14, 7.22]], "O": [[1.51, 7.86, 0.73], [5.79, 1.2, 1.6], [2.69, 1.29, 9.1], [10.54, 10.49, 3.54], [10.09, 7.8, 9.76], [9.15, 5.17, 8.89], [3.79, 5.51, 4.43], [3.04, 7.38, 2.76], [9.84, 9.52, 8.07], [3.29, 3.39, 1.69], [7.02, 1.76, 9.97], [2.57, 1.25, 3.3], [10.38, 8.95, 5.39], [3.55, 8.77, 5.6], [4.7, 2.7, 10.16], [3.16, 0.9, 0.95], [5.26, 5.72, 2.29], [4.51, 5.33, 9.32], [2.99, 5.73, 0.65], [8.17, 6.3, 2.21], [1.42, 6.42, 9.08], [0.12, 5.55, 0.71], [0.46, 4.57, 6.88], [4.96, 8.46, 8.05], [0.54, 2.13, 7.82], [0.2, 0.92, 10.28], [9.72, 9.06, 1.44], [3.97, 8.23, 0.23], [6.82, 4.89, 10.16], [8.07, 2.32, 4.12], [5.04, 0.18, 9.84], [9.18, 4.49, 3.35], [7.57, 9.75, 9.92], [1.7, 3.8, 9.95]], "Si": [[9.65, 5.35, 7.35], [4.66, 1.31, 0.49], [5.39, 5.76, 3.9], [0.61, 6.83, 10.46], [9.22, 10.16, 2.52], [2.43, 2.01, 1.9], [6.84, 4.57, 6.23], [7.54, 3.68, 3.44], [1.73, 2.55, 8.82], [10.5, 7.22, 5.31], [10.1, 1.98, 0.76], [2.07, 1.63, 4.77], [3.01, 7.33, 1.13], [2.56, 9.86, 6.48], [2.4, 6.2, 3.7], [6.64, 0.32, 9.32], [5.04, 5.37, 7.74]], "Zr": [[5.45, 9.59, 6.34], [9.53, 9.87, 10.19], [7.82, 3.49, 8.8], [4.33, 2.03, 7.93], [9.77, 2.42, 6.4], [8.54, 5.01, 0.64], [2.32, 4.3, 6.03], [3.62, 9.3, 9.09], [5.11, 4.52, 0.7]]}}, "density": {"method": "The volume that VASP's r²SCAN+rVV10 gave after the learned potential's quench.", "known_error": "It was 4% from the measured density (root mean square) in 45 oxide glasses and dense films.", "g_per_cm3": 3.52}, "thermal_conductivity": {"method": "Calculated by the harmonic theory of Allen and Feldman, in r²SCAN+rVV10 without spin, by our plane-wave PAW DFT code. That relaxed the cell's atoms again at its volume, to 0.003 eV/Å, and found its force constants by perturbation theory, at 500 eV and Γ. They were interpolated to 4×4×4 wavevectors, with the long-ranged forces of the Born charges. A mode's diffusivity sums its couplings to the others by the heat flux, and we gave that sum's delta function a Gaussian's standard deviation of 1.6 meV, which is four spacings of the lower half of the modes. The modes have Bose–Einstein statistics, and the structure is frozen at every temperature. Anharmonicity, the long free paths of sound waves, any electrons' heat and a film's interfaces are left out.", "known_error": "It usually reads low, and it failed its check on films. For about 55 bulk oxide glasses at room temperature, it gave a median 0.8 of the measured value, and 0.65 to 1.1 for eight in ten. About a quarter of those were measured as diffusivities, which we multiplied by our own heat capacities. For 19 oxide and nitride films the median was 0.8 too, but that range was 0.5 to 1.6, and it predicted the changes between one laboratory's films no better than assuming none. In–Zn and In–Ga–Zn oxides read 0.45 to 0.75, and no oxide of Hf or Zr could be checked. Other temperatures are nearly unchecked, and the cold values can be much lower still, as Si₃N₄'s was at 100 K.", "at_300_k_w_per_m_k": 0.906, "along_x_y_and_z_at_300_k_w_per_m_k": [0.992, 0.809, 0.917], "by_temperature_w_per_m_k": {"100 K": 0.377, "150 K": 0.571, "200 K": 0.717, "250 K": 0.825, "300 K": 0.906, "400 K": 1.01, "500 K": 1.08, "600 K": 1.12}}, "dielectric_response": {"method": "Perturbation theory in r²SCAN+rVV10 by our DFT code, on a shifted 2×2×2 mesh, with the ions' part from the harmonic modes at Γ. One soft mode can dominate that part in a cell.", "known_error": "These weren't themselves checked against measurements. In 356 oxide cells both constants were a median 2% above those of a method in VASP, whose static constant erred by about 25% against measured oxides. That one was 1.6 to 1.8 times too high for five of nine films with much La or Zr, and only 0.4 to 0.6 of the four highest measured constants, those of Nb₂O₅, SrTa₂O₆, LaLuO₃ and a bismuth borate.", "electronic_dielectric_constant": 3.8, "static_dielectric_constant": 12.0, "mean_born_charges_e": {"Al": 2.84, "B": 1.98, "N": -2.44, "O": -2.04, "Si": 3.29, "Zr": 4.6}}, "notes_on_the_results": {"caution": ["In this cell, as last relaxed in r²SCAN+rVV10 by our DFT code, boron has only two neighbours within 2 Å at 1 of 5 sites. The learned potential's fast quench often leaves such atoms, which a real glass needn't have. In r²SCAN+rVV10, cells with them typically have a harmonic mode at 1,800 to 2,100 cm⁻¹, which cells without them lack."]}, "run_times": ["r²SCAN+rVV10 relaxation, perturbation theory with a field and Allen–Feldman sums in our DFT code (100 atoms): 442 s on 16 vCPUs (AMD EPYC)."]}